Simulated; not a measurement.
{"formula": "LaCoIrO6", "space_group": "P312", "property": "band gap and magnetic moments under pressure", "method": {"name": "r²SCAN+U (U = 2.3 eV on Co), from cells of slightly less and more volume with the shape and atoms relaxed, at 0 K", "program": "dft", "known_error": "In our tests of r²SCAN on nine mostly stiff crystals without moments, the gap's dE/d ln V was on average 1.0 eV from the measured one and its dE/dP 7 meV per GPa, though a soft crystal's error per GPa can be many times that, and those tests say nothing of a magnet's slopes."}, "notes": ["The slopes leave out spin–orbit coupling, which can change them.", "The remaining notes are on the crystal's structure and ground state.", "The magnetic orders were compared without spin–orbit coupling, which is strong on Ir, and can change which is lowest.", "r²SCAN+U can choose the wrong magnetic order, or give one to a crystal that really has none."], "caution": "The crystal's structure or ground state is in some doubt; see the notes after the results.", "structure": {"cell": {"a": 5.053, "c": 5.208}, "sites": [["La", "1a", 0, 0, 0], ["Co", "1d", "1/3", "2/3", 0.5], ["Ir", "1f", "2/3", "1/3", 0.5], ["O", "6l", 0.0035, 0.3724, 0.7028]], "relaxed_in": "r²SCAN+U (U = 2.3 eV on Co)", "starting_structure": "a calculated one from the Alexandria database"}, "values": {"gap_slope_with_pressure_meV_per_GPa": null, "gap_slope_with_log_volume_eV": null, "least_direct_gap_slope_with_log_volume_eV": null, "log_moment_slope_with_log_volume": null, "hydrostatic_bulk_modulus_GPa": null}, "ground_state": {"method": "r²SCAN+U", "program": "dft", "energy_above_hull_meV_per_atom": 8, "band_gap_eV": 0.62, "band_gap_with_spin_orbit_eV": 0.53, "magnetic_order": "antiferromagnetic", "kind_of_order_is_decided_in_this_method": false}, "notes_on_the_results": {"notes": ["Under pressure the cell's shape doesn't follow smoothly, so the numbers that follow may be far off, and don't count as results. With 2% less and more volume (steps of 0.02 in ln V), and the shape and atoms relaxed, in the same magnetic order, the pressure changes by +2.25 and −2.88 GPa, which is a bulk modulus of 128 GPa. Each 1% of volume changes a by 0.25% and c by 0.51%. The r²SCAN+U gap changes by −62 meV when squeezed and by +34 meV when stretched. Those make no single slope. The squeezed side alone gives a dE/d ln V of 3.08 eV and the stretched side 1.69, and neither counts as a result. The least direct gap changes by −64 meV when squeezed and by +53 meV when stretched. Those make no single slope. The squeezed side alone gives a dE/d ln V of 3.20 eV and the stretched side 2.66, and neither counts as a result. The integral of the spin density's size, which is 0.35 μB per atom, changes by −4.12% when squeezed and by +3.31% when stretched, so d ln m/d ln V is 1.86.", "The remaining notes are on the crystal's structure and ground state.", "The magnetic order is undecided, since the states that were compared may fill their orbitals differently.", "In its magnetic order, a distortion shifts atoms by up to 0.01 Å, which is averaged out in the structure that is given.", "The crystal has moments on Ir, which has no U, and in our tests on such compounds the gap in r²SCAN+U was typically a third of HSE06's."]}, "run_times": {"this_property": ["r²SCAN+U relaxation in a fixed cell, 9 runs (36 atoms, 100 k-points, spin-polarised): from 3.5 min (3 steps) to 6.1 min (7 steps) on 16 vCPUs (AMD EPYC), summing to 43 min.", "r²SCAN+U single point with band energies, 3 runs (36 atoms, 100 k-points, spin-polarised): from 1.8 min (bands at 35 k-points) to 3.0 min (bands at 51 k-points) on 16 vCPUs (AMD EPYC), summing to 6.6 min.", "Together these used 13 vCPU-hours."]}}